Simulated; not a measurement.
{"material": "amorphous SiO₂/largely crystalline HfO₂ with an oxide layer of 75% Ac and 25% Y", "family": "dipole layers between amorphous silica and largely crystalline hafnia", "design": {"dopant": "Y", "codopant": "Ac", "share": 75}, "added_cations_1e14_per_cm2": {"Ac": 5.44, "Y": 1.81}, "method": "Learned potentials made this structure. NEP89 quenched the two films, and PET-MAD relaxed them, and then, with every mass set to 25 u, melted the middle of the stack at 5000 K, held it at 3200 K for 4.5 ps, cooled it to 1400 K in 9 ps and then to 100 K, and relaxed it. r²SCAN at 500 eV (PAW, Γ point, dipole correction) then relaxed it for up to 12 steps, towards 0.12 eV/Å. Atoms tagged 0 stayed where the potentials put them, and those tagged 2 moved as one body. The undoped stacks' and crystalline oxides' values were calculated beforehand in the DFT code, with the same PAW files. A threshold shift is the vacuum step of a blank, which is the same stack with a layer of HfO₂, less this stack's.", "check_against_measurements": "This method missed its check: for six elements, differences between mean shifts were 0.32 V off, where 0.25 was allowed and predicting no change gives 0.44. That supports a large change's direction, and not its size. The other quantities are unchecked. No measured shift was compared for Ac. Measured with Y alone, in other stacks: −0.14 V for 0.1 nm of its oxide, and −0.22 V for 0.7 nm (Zheng et al., IEEE Transactions on Electron Devices, 2022).", "limits": "There is no silicon channel, gate metal or fixed charge, and the layer was put at the interface by hand. The potentials have no explicit long-range electrostatics. PET-MAD's energies favour large dipoles more than r²SCAN's do, so it probably exaggerates differences between layers. The slab's free faces can set its gap. The melt's height is fixed by an assumed volume for each oxide, which the added thickness mostly repeats.", "note": "This is one small glass. Its step scatters from glass to glass by 0.6 to 1.2 V, depending on the layer, so only the mean of many is a prediction. A state's shares are as the DFT code divides it among the atoms, and another division would give other shares.", "zero_of_the_shifts": "The blank only adds HfO₂ to HfO₂, which should shift nothing, yet its vacuum step lies 0.26 ± 0.05 V from that of the stack with no layer, for an unknown cause. So the zero of these shifts is unsure by about that much, and those from the blank were mostly more negative than the measured ones.", "threshold_shift_of_all_cells_V": {"mean": -0.555, "standard_error": 0.07, "cells": 128, "mean_from_the_stack_with_no_layer": -0.291}, "r2SCAN": {"vacuum_step_hafnia_less_silica_eV": -1.235, "slab_gap_eV": 4.149, "highest_filled_state_shares": {"O": 0.95, "Si": 0.03, "Hf": 0.0, "Ac": 0.02, "Y": 0.0}, "lowest_empty_state_shares": {"O": 0.4, "Si": 0.0, "Hf": 0.6, "Ac": 0.0, "Y": 0.0}, "threshold_shift_V": 0.461, "largest_force_left_eV_per_angstrom": 0.099, "dopants": {"Ac": {"effective_coordination_number": 5.29, "oxygen_bond_angstrom": 2.499, "share_of_its_oxygens_on_Si": 0.44, "share_of_its_oxygens_on_Hf": 0.52}, "Y": {"effective_coordination_number": 5.22, "oxygen_bond_angstrom": 2.277, "share_of_its_oxygens_on_Si": 0.42, "share_of_its_oxygens_on_Hf": 0.5}}, "Si_O_Si_bridges": 42, "oxygens_on_one_Si": 12, "O_O_bonds": 0}, "structure_from_the_learned_potentials": {"cell_angstrom": [10.5, 10.5, 30.0], "elements": "O O O O O O Si O O O O Si O Si O O O O O O Si Si O O O Si O O Si Si O O Si O O O Si Si O O O Si O Si O Si O O O O O Si Si Si O O Si Si O Si O Si O Si O O O Si O O O Si O O O Hf O O O Hf Hf Hf O O O Hf Hf O O O O O O O O O O O Hf O O Hf O Hf O Hf O O Hf Hf O O Hf O O Hf Hf Hf O O O O O Hf Hf Hf O O O O O O Hf O O O Hf Hf O O Hf Hf O O Ac O O Y O Ac Ac O O Ac O O O O O Ac Ac O Y O", "tags": "10001101011011010100010001101011110100110100101110011000110110110010001012112222121121221212222111111221211221212112211222212111121221121112221211111111111111111111", "positions_angstrom": [[0.934, 1.387, 10.019], [0.661, 9.747, 8.317], [6.392, 0.08, 6.052], [7.056, 6.276, 7.942], [5.294, 3.453, 12.221], [6.635, 4.489, 9.973], [3.548, 4.322, 8.564], [2.596, 0.233, 14.859], [1.014, 5.761, 5.694], [1.549, 9.348, 10.747], [7.25, 9.544, 12.848], [2.032, 4.522, 5.993], [6.364, 6.886, 14.993], [6.164, 8.78, 9.87], [0.21, 8.219, 6.199], [8.651, 1.682, 9.416], [8.786, 9.761, 7.042], [3.611, 5.422, 9.718], [6.623, 9.384, 8.467], [3.448, 2.837, 9.212], [7.683, 5.137, 8.873], [5.56, 7.73, 16.157], [4.848, 4.446, 7.595], [6.923, 8.059, 6.117], [3.56, 4.6, 5.342], [10.411, 5.782, 9.617], [4.45, 8.738, 15.453], [0.083, 6.417, 8.106], [1.496, 10.409, 9.542], [8.781, 2.547, 8.067], [7.485, 8.214, 10.634], [9.239, 10.104, 11.238], [3.137, 9.595, 15.932], [8.57, 4.367, 17.957], [0.452, 0.403, 5.939], [9.726, 2.327, 11.621], [10.4, 6.648, 6.496], [6.131, 1.59, 6.62], [0.332, 4.176, 9.855], [1.27, 8.13, 13.028], [1.228, 3.154, 5.544], [0.615, 2.851, 10.806], [7.602, 1.926, 7.179], [0.953, 1.858, 6.505], [0.652, 6.786, 10.661], [5.069, 4.354, 5.988], [8.811, 5.803, 9.857], [5.038, 7.652, 9.671], [5.281, 5.997, 11.718], [2.431, 1.623, 7.115], [10.278, 2.245, 7.56], [8.826, 1.159, 10.913], [6.282, 0.113, 12.13], [3.51, 1.493, 8.307], [5.62, 2.829, 5.668], [5.017, 1.381, 7.773], [8.351, 8.816, 11.874], [6.204, 4.628, 11.587], [8.871, 6.285, 6.009], [4.251, 6.599, 10.614], [7.321, 1.282, 11.547], [7.275, 6.494, 6.351], [7.482, 4.788, 12.597], [1.566, 7.877, 11.496], [2.263, 4.556, 7.605], [8.531, 4.134, 7.935], [5.534, 9.959, 10.848], [10.399, 9.663, 6.872], [6.222, 5.468, 5.596], [3.064, 0.186, 9.116], [3.095, 7.316, 11.441], [7.186, 9.444, 6.932], [0.61, 3.459, 16.551], [3.985, 10.258, 24.646], [5.768, 3.72, 15.261], [9.143, 7.974, 20.493], [9.222, 2.612, 22.645], [7.482, 7.818, 24.601], [7.487, 10.261, 24.649], [5.733, 3.859, 24.229], [5.78, 2.666, 20.428], [7.484, 1.201, 23.124], [9.034, 6.73, 18.947], [7.447, 1.477, 20.924], [3.983, 2.565, 24.596], [0.494, 0.406, 19.029], [3.988, 6.445, 23.123], [9.235, 0.081, 22.835], [2.392, 6.478, 18.85], [3.982, 5.008, 24.654], [9.7, 9.428, 19.209], [2.228, 2.605, 22.644], [0.488, 5.005, 24.658], [9.23, 7.859, 22.643], [5.737, 0.082, 22.832], [5.977, 4.019, 18.589], [0.428, 1.38, 20.943], [5.816, 6.481, 19.11], [2.151, 2.974, 20.575], [7.567, 3.931, 20.652], [5.506, 1.296, 18.967], [5.737, 9.11, 24.221], [5.73, 2.609, 22.641], [4.072, 5.364, 18.517], [7.483, 5.01, 24.658], [9.249, 2.733, 20.528], [3.831, 3.976, 20.117], [0.478, 2.563, 24.599], [9.232, 3.86, 24.233], [5.762, 7.824, 20.589], [5.736, 5.33, 22.839], [3.94, 1.48, 20.99], [7.484, 6.448, 23.129], [3.978, 6.728, 21.048], [7.336, 9.041, 20.338], [2.238, 9.107, 24.221], [0.488, 6.442, 23.126], [6.97, 3.675, 16.817], [1.75, 3.172, 11.838], [2.244, 7.854, 22.637], [7.477, 2.567, 24.601], [3.992, 7.816, 24.594], [9.236, 5.333, 22.846], [2.338, 7.754, 20.412], [3.984, 1.196, 23.121], [9.644, 2.144, 16.494], [0.418, 3.905, 20.233], [4.405, 9.048, 19.859], [0.505, 7.124, 20.943], [0.493, 7.813, 24.593], [6.485, 8.582, 17.143], [2.236, 5.327, 22.836], [9.235, 9.112, 24.226], [1.964, 9.638, 19.694], [7.552, 6.619, 21.059], [0.486, 10.254, 24.652], [7.512, 5.42, 19.347], [3.745, 0.3, 19.246], [3.339, 4.2, 17.12], [2.233, 0.079, 22.832], [0.484, 1.195, 23.126], [2.234, 3.859, 24.229], [9.411, 1.253, 14.787], [5.737, 7.858, 22.637], [7.404, 10.367, 18.357], [8.447, 4.114, 15.376], [3.012, 3.093, 14.571], [2.446, 2.206, 16.483], [9.066, 7.798, 12.85], [4.077, 5.148, 14.722], [7.445, 2.552, 13.768], [7.522, 1.836, 16.706], [3.547, 0.075, 17.226], [0.216, 5.743, 17.396], [0.489, 0.684, 17.009], [2.215, 1.774, 18.923], [4.644, 6.484, 16.786], [1.922, 8.567, 16.223], [9.356, 1.72, 18.76], [0.158, 9.156, 14.777], [3.271, 1.711, 12.806], [9.818, 6.988, 15.607], [8.268, 6.208, 14.243], [5.45, 0.84, 13.247]]}, "structure_after_r2SCAN": {"cell_angstrom": [10.5, 10.5, 30.0], "elements": "O O O O O O Si O O O O Si O Si O O O O O O Si Si O O O Si O O Si Si O O Si O O O Si Si O O O Si O Si O Si O O O O O Si Si Si O O Si Si O Si O Si O Si O O O Si O O O Si O O O Hf O O O Hf Hf Hf O O O Hf Hf O O O O O O O O O O O Hf O O Hf O Hf O Hf O O Hf Hf O O Hf O O Hf Hf Hf O O O O O Hf Hf Hf O O O O O O Hf O O O Hf Hf O O Hf Hf O O Ac O O Y O Ac Ac O O Ac O O O O O Ac Ac O Y O", "tags": "10001101011011010100010001101011110100110100101110011000110110110010001012112222121121221212222111111221211221212112211222212111121221121112221211111111111111111111", "positions_angstrom": [[0.958, 1.401, 10.028], [0.661, 9.747, 8.317], [6.392, 0.08, 6.052], [7.056, 6.276, 7.942], [5.383, 3.465, 12.107], [6.611, 4.514, 9.929], [3.548, 4.322, 8.564], [2.59, 0.548, 14.653], [1.014, 5.761, 5.694], [1.516, 9.335, 10.736], [7.321, 9.533, 12.815], [2.032, 4.522, 5.993], [6.418, 7.272, 14.794], [6.159, 8.791, 9.872], [0.21, 8.219, 6.199], [8.626, 1.694, 9.404], [8.786, 9.761, 7.042], [3.601, 5.431, 9.704], [6.623, 9.384, 8.467], [3.448, 2.837, 9.212], [7.683, 5.137, 8.873], [5.654, 8.158, 15.948], [4.848, 4.446, 7.595], [6.923, 8.059, 6.117], [3.56, 4.6, 5.342], [10.406, 5.777, 9.613], [4.527, 9.182, 15.298], [0.083, 6.417, 8.106], [1.49, 10.413, 9.552], [8.781, 2.547, 8.067], [7.489, 8.202, 10.59], [9.251, 10.126, 11.147], [3.183, 9.999, 15.774], [8.571, 4.809, 17.863], [0.452, 0.403, 5.939], [9.699, 2.345, 11.589], [10.4, 6.648, 6.496], [6.131, 1.59, 6.62], [0.291, 4.163, 9.792], [1.33, 8.101, 13.036], [1.228, 3.154, 5.544], [0.581, 2.876, 10.792], [7.602, 1.926, 7.179], [0.953, 1.858, 6.505], [0.679, 6.758, 10.65], [5.069, 4.354, 5.988], [8.806, 5.813, 9.85], [5.038, 7.662, 9.63], [5.263, 6.027, 11.691], [2.431, 1.623, 7.115], [10.278, 2.245, 7.56], [8.804, 1.176, 10.896], [6.305, 0.102, 12.168], [3.51, 1.493, 8.307], [5.62, 2.829, 5.668], [5.017, 1.381, 7.773], [8.39, 8.833, 11.786], [6.243, 4.696, 11.54], [8.871, 6.285, 6.009], [4.245, 6.623, 10.574], [7.32, 1.275, 11.551], [7.275, 6.494, 6.351], [7.512, 4.914, 12.52], [1.563, 7.871, 11.494], [2.263, 4.556, 7.605], [8.531, 4.134, 7.935], [5.547, 9.946, 10.88], [10.399, 9.663, 6.872], [6.222, 5.468, 5.596], [3.064, 0.186, 9.116], [3.105, 7.346, 11.403], [7.186, 9.444, 6.932], [0.644, 3.851, 16.294], [3.977, 10.854, 24.443], [5.855, 4.239, 15.141], [9.148, 8.491, 20.283], [9.214, 3.208, 22.441], [7.474, 8.414, 24.397], [7.479, 10.857, 24.445], [5.725, 4.455, 24.025], [5.759, 3.226, 20.212], [7.476, 1.797, 22.92], [9.042, 7.225, 18.777], [7.448, 2.036, 20.72], [3.975, 3.161, 24.392], [0.501, 0.927, 18.84], [3.98, 7.042, 22.919], [9.226, 0.678, 22.631], [2.417, 6.999, 18.681], [3.974, 5.605, 24.451], [9.708, 9.953, 19.044], [2.22, 3.201, 22.44], [0.48, 5.601, 24.455], [9.222, 8.455, 22.44], [5.728, 0.678, 22.628], [5.952, 4.534, 18.413], [0.418, 1.958, 20.752], [5.797, 7.0, 18.942], [2.148, 3.506, 20.353], [7.562, 4.489, 20.482], [5.494, 1.862, 18.763], [5.729, 9.706, 24.017], [5.722, 3.205, 22.437], [4.076, 5.882, 18.28], [7.475, 5.606, 24.455], [9.229, 3.277, 20.279], [3.823, 4.521, 19.939], [0.47, 3.159, 24.396], [9.224, 4.456, 24.03], [5.761, 8.366, 20.381], [5.728, 5.926, 22.635], [3.93, 2.028, 20.796], [7.476, 7.045, 22.925], [3.973, 7.318, 20.876], [7.352, 9.562, 20.19], [2.23, 9.703, 24.018], [0.48, 7.039, 22.922], [7.01, 4.07, 16.686], [1.666, 3.291, 11.832], [2.236, 8.45, 22.433], [7.469, 3.163, 24.398], [3.984, 8.412, 24.391], [9.228, 5.929, 22.643], [2.338, 8.296, 20.197], [3.976, 1.792, 22.918], [9.666, 2.555, 16.262], [0.422, 4.444, 19.95], [4.456, 9.596, 19.591], [0.516, 7.658, 20.76], [0.485, 8.41, 24.389], [6.61, 8.982, 16.93], [2.228, 5.923, 22.632], [9.227, 9.708, 24.023], [1.986, 10.188, 19.53], [7.54, 7.152, 20.869], [0.478, 10.85, 24.448], [7.499, 5.959, 19.157], [3.75, 0.838, 19.028], [3.235, 4.733, 16.942], [2.224, 0.675, 22.629], [0.475, 1.791, 22.922], [2.226, 4.455, 24.025], [9.442, 1.504, 14.652], [5.729, 8.454, 22.433], [7.381, 10.85, 18.18], [8.552, 4.339, 15.29], [3.192, 3.441, 14.421], [2.466, 2.657, 16.272], [9.189, 7.828, 12.687], [4.084, 5.607, 14.524], [7.382, 2.692, 13.719], [7.514, 2.222, 16.496], [3.587, 0.55, 17.022], [0.283, 6.086, 17.316], [0.565, 1.14, 16.853], [2.225, 2.301, 18.72], [4.713, 6.943, 16.605], [2.005, 8.956, 16.136], [9.354, 2.21, 18.544], [0.201, 9.42, 14.651], [3.399, 1.956, 12.667], [9.791, 7.292, 15.521], [8.325, 6.396, 14.165], [5.507, 0.855, 13.289]]}, "run_times": ["melt and quench of 2 cells with the learned potential PET-MAD, 64 runs (164 atoms): 2,298 to 8,428 s each on 4 vCPUs (AMD EPYC, Intel Xeon).", "r²SCAN relaxation, 128 runs (164 atoms): 363 to 3,059 s each on 16 vCPUs (AMD EPYC, Intel Xeon).", "HSE06 single point, 4 runs (164 atoms): 1,008 to 1,417 s each on 16 vCPUs (AMD EPYC, Intel Xeon)."]}